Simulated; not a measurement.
{"formula": "AcV3(BO3)4", "space_group": "R3", "property": "magnetic ground state among collinear orders", "method": {"name": "r²SCAN+U (U = 1 eV on V)", "program": "dft", "known_error": "On oxides and halides with a U in our tests, it told rightly whether a magnet has a net moment or is an antiferromagnet in 158 of 184, missed measured ordered moments by 0.3 μB on average, and gave an order to 10 of 11 that really have none."}, "notes": ["The moments are spins alone, and a site's is that within a sphere whose radius is about 0.4 of its atom's shortest bond.", "The values with spin–orbit coupling rest on a further run, with no atom moved and the spins started along c. All the others leave it out.", "In our tests on oxides, the gap in r²SCAN with a U missed measured ones by 0.5 eV on average, and was about as often too wide as too narrow.", "With a U, an order of the d orbitals can distort a crystal far more than it really does."], "caution": "Some of these results are doubtful; see the notes after them.", "structure": {"cell": {"a": 9.679, "c": 7.77}, "sites": [["Ac", "3a", 0, 0, 0], ["V", "9b", 0.0074, 0.559, 0.0244], ["B", "3a", 0, 0, 0.5143], ["B", "9b", 0.1107, 0.3381, 0.8522], ["O", "9b", 0.0105, 0.5895, 0.5333], ["O", "9b", 0.0262, 0.2101, 0.205], ["O", "9b", 0.1327, 0.4354, 0.4866], ["O", "9b", 0.1447, 0.1424, 0.5173]], "relaxed_in": "r²SCAN+U (U = 1 eV on V)", "starting_structure": "a calculated one from the Alexandria database"}, "values": {"magnetic_order": "ferromagnetic", "kind_of_order_is_decided_in_this_method": true, "net_moment_μB_per_formula_unit": 6.0, "magnetisation_T": 0.33, "site_moments_μB": {"V": 1.52}, "with_spin_orbit": {"sizes_of_spin_moments_μB": {"V": 1.52}, "net_spin_moment_μB_per_formula_unit": 6.0}, "without_it_on_the_same_k_points": {"sizes_of_spin_moments_μB": {"V": 1.52}, "net_spin_moment_μB_per_formula_unit": 6.0}, "list_of_orders": [{"order": "parallel spins", "energy_meV_per_magnetic_atom": 0}, {"order": "spins opposed in none of the V–V pairs at 3.19 Å, 2/3 at 4.54 Å and 2/3 at 4.82 Å", "energy_meV_per_magnetic_atom": 1.3}, {"order": "spins opposed in 1/3 of the V–V pairs at 3.19 Å, 1/3 at 4.54 Å and 2/3 at 4.82 Å", "energy_meV_per_magnetic_atom": 1.5}, {"order": "spins opposed in 1/3 of the V–V pairs at 3.19 Å, all at 4.54 Å and 2/3 at 4.82 Å", "energy_meV_per_magnetic_atom": 1.7}, {"order": "spins opposed in all of the V–V pairs at 3.19 Å, all at 4.54 Å and none at 4.82 Å", "energy_meV_per_magnetic_atom": 3.3}]}, "ground_state": {"method": "r²SCAN+U", "program": "dft", "energy_above_hull_meV_per_atom": 28}, "notes_on_the_results": {"notes": ["By their coarse meshes of k-points, the list's energies can be several meV off.", "The crystal's relaxation began in space group R32 with 20 atoms in the primitive cell, and didn't keep that symmetry.", "This is the lowest state found from 12 collinear starts. The list's distances and energies, per V, are from rougher runs with fewer k-points, on the structure relaxed from parallel spins. With the full k-points, and relaxed only where that promised a gain, the best other state lies 1.3 meV per V higher. The list leaves out further states, from +1.8 up.", "The electrons with a U may settle in several states, and this is the lowest that a search found in this cell. The orbitals with a U have less symmetry than the starting structure, and the atoms were free to follow. A run that starts from free atoms' orbitals, with high parallel spins, ends instead in a metal. That lies 49 meV per atom above the lowest state that a search of the orbitals finds, with both on a starting guess that a learned potential had relaxed and DFT hadn't."]}}